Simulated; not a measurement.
{"formula": "Mn3Si", "space_group": "Fm-3m", "property": "relaxed structure and ground state", "method": {"name": "r²SCANh", "program": "dft", "in_general": "The crystal is relaxed with density functional theory in a plane-wave PAW code, using r²SCANh, a hybrid of r²SCAN with a tenth of exact exchange, with spin. DFT starts from a learned potential's guess (PET-MAD or PET-OMat) where that lies near the starting structure, and from the starting structure too where the guess goes far. A few collinear magnetic orders are tried wherever a moment survives, and the relaxation keeps the starting symmetry unless such an order lowers it. All this is at 0 K, for perfectly ordered crystals, without zero-point energy, spin–orbit coupling, a Hubbard U or long-range dispersion forces. Here r²SCAN relaxes each crystal first and searches its magnetic orders. r²SCANh then relaxes it again on a coarser k-mesh, and its energy is corrected to the usual mesh by the change that r²SCAN shows between the two. That leaves an error of about 2 meV per atom in an insulator, and up to 20 in a metal. Where both functionals give a crystal no moments and a gap of over 0.15 eV, and r²SCAN shows that the coarser mesh displaces its structure, that is corrected in the same way.", "caveats": ["In a magnetic alloy or element, r²SCANh has several states of the d orbitals, and one of lower symmetry may lie below this one. In our tests in HSE06 one did in four of eight such metals, by 0.04 to 0.21 eV per atom. Opposed spins can themselves lower the symmetry and reach such a state, so the difference between the two orders may be off by as much."]}, "notes": ["In a magnetic alloy or element, r²SCANh has several states of the d orbitals, and one of lower symmetry may lie below this one. In our tests in HSE06 one did in four of eight such metals, by 0.04 to 0.21 eV per atom. Opposed spins can themselves lower the symmetry and reach such a state, so the difference between the two orders may be off by as much.", "r²SCANh began from r²SCAN's result, and ran on a coarser k-mesh. Its energy is corrected to the usual mesh by the change that r²SCAN shows between the two, which in a metal leaves it uncertain by 5 to 20 meV per atom."], "values": {"volume_Å3_per_atom": 13.95, "density_g_per_cm3": 5.74, "formation_energy_eV_per_atom": -0.069, "band_gap_eV": 0.0, "magnetic_order": "ferrimagnetic", "net_spin_moment_μB_per_formula_unit": 3.21, "largest_atomic_spin_moment_μB": 4.0}, "structure": {"cell": {"a": 6.066}, "sites": [["Mn", "4a", 0, 0, 0], ["Mn", "8c", 0.25, 0.25, 0.25], ["Si", "4b", 0.5, 0.5, 0.5]], "relaxed_in": "r²SCANh", "starting_structure": "a measured one from the Crystallography Open Database", "before_relaxation": {"space_group": "Fm-3m", "cell": {"a": 5.722}, "sites": [["Mn", "4a", 0, 0, 0], ["Mn", "8c", 0.25, 0.25, 0.25], ["Si", "4b", 0.5, 0.5, 0.5]]}}, "measured": ["Measured at an unlisted temperature: a = 5.722 Å (Acta Chemica Scandinavica, 1960; COD 9015794). The relaxed volume is 19.1% larger."], "notes_on_the_results": {"notes": ["Relaxed Mn₃Si: space group Fm-3m, 4 atoms in the primitive cell, 13.95 Å³ per atom, 5.74 g/cm³", "Neighbours: Mn1 has 8 Mn at 2.63 Å and 6 Si at 3.03 Å. Mn2 has 4 Si at 2.63 Å and 10 Mn (4 at 2.63 and 6 at 3.03 Å). Si has 14 Mn (8 at 2.63 and 6 at 3.03 Å).", "Formation energy: −0.069 eV per atom, from antiferromagnetic δ-Mn (space group Im-3m, not its usual form) and Si (space group Fd-3m).", "Magnetism: ferrimagnetic, with a net moment of 3.21 μB per formula unit (μ₀M = 0.671 T). Spins are opposed in all of the Mn1–Mn2 pairs at 2.63 Å and in none of the Mn2–Mn2 pairs at 3.03 Å. The moments within atomic spheres, whose radii are about 0.4 of each atom's shortest bond and so grow with it, are Mn1 −4.00, Mn2 3.67, Si −0.10 μB. r²SCAN searched the magnetic orders from 13 collinear starts, and its best with opposed spins was then relaxed in r²SCANh, as were parallel spins. In r²SCANh it lies 584 meV per Mn below them, give or take 27 on these k-meshes. In r²SCAN itself, the best order with opposed spins lies 124 meV per Mn below parallel spins.", "r²SCAN had relaxed the crystal to 11.24 Å³ per atom.", "Band gap (r²SCANh): none, so it is a metal."]}, "run_times": {"this_calculation": ["r²SCAN single point, 19 runs: from 3 s (4 atoms, 1,024 k-points, spin-polarised, light settings) to 43 s (8 atoms, 432 k-points, spin-polarised, light settings) on 4 vCPUs, summing to 4.7 min.", "r²SCAN relaxation, 4 runs (4 atoms, spin-polarised): from 7 s (1,024 k-points, 6 steps) to 19 s (1,024 k-points, 5 steps) on 4 vCPUs, summing to 56 s.", "r²SCAN relaxation, 6 runs (spin-polarised): from 4 s (4 atoms, 17×17×17 k-mesh, 2 steps) to 21 s (8 atoms, 500 k-points, 12 steps) on 16 vCPUs (AMD EPYC), summing to 51 s.", "r²SCAN single point, 2 runs (spin-polarised, light settings): 55 s (4 atoms, 9×9×9 k-mesh) and 97 s (8 atoms, 512 k-points) on 4 vCPUs.", "r²SCANh single point, 4 runs (4 atoms, 8×8×8 k-mesh, spin-polarised): 28 to 72 s each on 16 vCPUs (AMD EPYC), summing to 3.0 min.", "r²SCANh relaxation, 3 runs (4 atoms, spin-polarised): from 91 s (8×8×8 k-mesh, 4 steps) to 3.3 min (8×8×8 k-mesh, 9 steps) on 16 vCPUs (AMD EPYC), summing to 6.8 min.", "Together these used 3.4 vCPU-hours."]}}